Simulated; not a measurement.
{"formula": "CoGaBrCl4", "space_group": "P-1", "property": "electric field gradients and quadrupole couplings", "method": {"name": "r²SCAN+U+rVV10 (U = 2.3 eV on Co)", "program": "dft", "known_error": "In our tests on 74 crystals, none a known magnet or with a U, 83 quadrupole couplings lay typically 10% from the measured ones, but small ones can be far off, and in four salts with nearly degenerate d orbitals Fe's Mössbauer splittings were mostly 1.6 to 3 times too large."}, "notes": ["The gradients are for atoms at rest. Vzz is the tensor's principal value of largest size. A coupling is the size of eQVzz/h, for the isotope's tabulated quadrupole moment Q (Stone, IAEA, INDC(NDS)-0833, 2021). A site's number counts its element's sites in the structure's order.", "The gradients are those of the magnetic state, whose order, uneven filling of the orbitals or slight distortion can give a site a gradient or an asymmetry that the structure's symmetry forbids. Where it makes a site's atoms differ, the largest is given. An NQR line leaves out the hyperfine field of that order, which would split it.", "The remaining notes are on the crystal's structure and ground state.", "In our tests on five chlorides and bromides, the gap in r²SCAN with a U was up to 1.5 eV too narrow.", "r²SCAN+U+rVV10 can choose the wrong magnetic order, or give one to a crystal that really has none.", "With a U, an order of the d orbitals can distort a crystal far more than it really does."], "caution": "Some of these results are doubtful; see the notes after them.", "structure": {"cell": {"a": 6.748, "b": 6.807, "c": 9.732, "alpha": 71.33, "beta": 72.33, "gamma": 62.59}, "sites": [["Co", "2i", 0.0294, 0.4914, 0.1588], ["Ga", "2i", 0.4432, 0.8708, 0.3157], ["Br", "2i", 0.0935, 0.7302, 0.9206], ["Cl", "2i", 0.1827, 0.2649, 0.6788], ["Cl", "2i", 0.2714, 0.7777, 0.5333], ["Cl", "2i", 0.345, 0.2484, 0.2681], ["Cl", "2i", 0.4123, 0.7714, 0.1391]], "relaxed_in": "r²SCAN+U+rVV10 (U = 2.3 eV on Co)", "starting_structure": "a calculated one from the Alexandria database"}, "values": {"sites": {"Co": {"Vzz_1e21_V_per_m2": 3.75, "asymmetry": 0.21, "isotope": "59Co", "quadrupole_coupling_size_MHz": 38.1, "highest_NQR_line_MHz": 8.13}, "Ga": {"Vzz_1e21_V_per_m2": -7.51, "asymmetry": 0.6, "isotope": "69Ga", "quadrupole_coupling_size_MHz": 31.0, "highest_NQR_line_MHz": 16.4}, "Br": {"Vzz_1e21_V_per_m2": -24.3, "asymmetry": 0.04, "isotope": "79Br", "quadrupole_coupling_size_MHz": 181, "highest_NQR_line_MHz": 90.6}, "Cl1": {"Vzz_1e21_V_per_m2": 14.0, "asymmetry": 0.94, "Vzz_axis": "at 18° to its shortest bond (to Ga)", "isotope": "35Cl", "quadrupole_coupling_size_MHz": 27.7, "highest_NQR_line_MHz": 15.7}, "Cl2": {"Vzz_1e21_V_per_m2": 20.6, "asymmetry": 0.03, "Vzz_axis": "towards a neighbouring Ga", "isotope": "35Cl", "quadrupole_coupling_size_MHz": 40.6, "highest_NQR_line_MHz": 20.3}, "Cl3": {"Vzz_1e21_V_per_m2": 15.4, "asymmetry": 0.68, "Vzz_axis": "at 17° to its shortest bond (to Ga)", "isotope": "35Cl", "quadrupole_coupling_size_MHz": 30.5, "highest_NQR_line_MHz": 16.4}, "Cl4": {"Vzz_1e21_V_per_m2": 20.0, "asymmetry": 0.09, "Vzz_axis": "towards a neighbouring Ga", "isotope": "35Cl", "quadrupole_coupling_size_MHz": 39.4, "highest_NQR_line_MHz": 19.7}}}, "ground_state": {"method": "r²SCAN+U+rVV10", "program": "dft", "energy_above_hull_meV_per_atom": 50, "magnetic_order": "antiferromagnetic"}, "notes_on_the_results": {"notes": ["By Löwdin's projections, Cl2's p orbital along the axis of Vzz holds 1.60 electrons, and the two across it 1.91 each on average; Cl3's p orbital along the axis of Vzz holds 1.65 electrons, and the two across it 1.89 each on average; Cl4's p orbital along the axis of Vzz holds 1.60 electrons, and the two across it 1.91 each on average. These counts move charge from anions to cations, so they compare only between sites with like neighbours, and to about 0.03 electron. In our tests such counts followed large changes of a gradient, but not always those of about 10%.", "Where the asymmetry is near 1, Vzz's sign and axis say little.", "The remaining notes are on the crystal's structure and ground state.", "The crystal's relaxation began in space group C2/m with 14 atoms in the primitive cell, and didn't keep that symmetry.", "The electrons with a U may settle in several states, and this is the lowest that a search found in this cell."]}, "run_times": {"this_property": ["r²SCAN+U+rVV10 single point with electric field gradients (28 atoms, 64 k-points, spin-polarised): 3.7 min on 16 vCPUs (Intel Xeon).", "r²SCAN+U+rVV10 single point (28 atoms, 64 k-points, spin-polarised): 2.9 min on 16 vCPUs (Intel Xeon).", "Together these used 1.8 vCPU-hours."]}}